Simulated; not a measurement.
{"formula": "Cu2ZnSnSe4", "space_group": "I-42m", "property": "point defect", "of": {"defect": "Sn on Zn's site"}, "method": {"name": "HSE06 supercell at one k-point, with the atoms held where r²SCAN left them after a search in PBEsol, and corrected for its size", "program": "VASP 6.6.1, with our DFT code for the band gap and the permittivities, our DFT code for the step to the valence-band top, and pydefect 0.10.1 for the correction", "known_error": "This sort of defect wasn't checked systematically, but donors' levels deeper than 0.1 eV were 0.3 eV from measured ones on average, and anion vacancies' 0.5 eV; those tests had no host whose gap r²SCAN closes. Any check of this hybrid's levels against measurement, here or in the notes, used r²SCAN's step from the supercell's highest filled level to the valence-band top. None was repeated with the hybrid's own step, which is used here. That step is calculated in our DFT code, and is taken to be the same in VASP."}, "notes": ["Charges from +2 to 0 were calculated, in a supercell of 48 atoms whose images lie 10.7 Å apart. There, at one mean-value k-point, away from Γ, VASP relaxed nine defect structures with PBEsol, and then, with r²SCAN, the best at each charge that the defect held. A relaxation stops, often at its first step in the second functional, once it is predicted to gain under 4 meV more in the first or 8 meV in the second, and that gain is counted. One that runs out of steps may have up to 50 meV left. The size correction (after Kumagai and Oba) uses a static permittivity of 10.5 to 11.1 by axis, from our DFT code's perturbation theory with r²SCAN. That functional gives this crystal next to no gap, so the permittivity is a rough one, from a coarse k-mesh that avoids the points of high symmetry, and with the response to a field in HSE06.", "Only the nearest neighbours are listed, so longer bonds may be left out.", "The values leave out spin–orbit coupling.", "The remaining notes are on the crystal's structure and ground state.", "r²SCAN puts Cu's and Ag's filled d levels too high, so such a compound's gap is typically 0.6 to 1.1 eV too narrow, and can close."], "caution": "Some of these results are doubtful; see the notes after them.", "structure": {"cell": {"a": 5.69, "c": 11.417}, "sites": [["Cu", "4d", 0, 0.5, 0.25], ["Zn", "2a", 0, 0, 0], ["Sn", "2b", 0, 0, 0.5], ["Se", "8i", 0.2411, 0.2411, 0.1342]], "relaxed_in": "r²SCAN", "starting_structure": "a calculated one from the Materials Project"}, "values": {"host_band_gap_eV": 0.61, "stable_charges": [2, 1, 0], "further_charges_may_be_stable": true, "transition_levels": [{"charges": "+2/+1", "above_valence_band_eV": 0.29, "below_conduction_band_eV": 0.32}, {"charges": "+1/0", "above_valence_band_eV": null, "below_conduction_band_eV": null}]}, "ground_state": {"method": "r²SCAN", "program": "our DFT code", "energy_above_hull_meV_per_atom": 9, "magnetic_order": "none"}, "notes_on_the_results": {"notes": ["VASP then ran HSE06 on three of the defect's structures and on the perfect cell, with the atoms held. Those are the states that were stable in r²SCAN or might become so, and the hybrid hasn't tested any other charge. The valence-band top is the perfect cell's highest level, moved by HSE06's own step from its k-point to the true top, and the gap of 0.6 eV is HSE06's by our DFT code. The step from the perfect cell's highest filled level to the valence-band top is 0.39 eV, by two HSE06 runs in our DFT code on r²SCAN's structures: the perfect supercell at its one k-point, and the crystal's own cell on a k-mesh. Having only one k-point shifts that level, usually downwards through the exact exchange, and counting the step from it cancels that error.", "A carrier that is widely spread in r²SCAN isn't shown to be localised in the hybrid. In so small a cell its exchange with itself and the size correction then make its level too deep, so that isn't settled.", "As the Fermi level rises through the gap, the defect's charge goes from +2 to +1, then 0. (+2/+1) lies 0.29 eV above the valence-band top and 0.32 eV below the conduction-band bottom. (+1/0) isn't settled, and came out 0.51 eV above the valence-band top and 0.10 eV below the conduction-band bottom. No negative state was found to be stable in the gap.", "Counting from the valence-band top, the study from r²SCAN's energies, in the same gap, has (+2/+1) at 0.35 eV; (+1/0) not settled.", "At a charge of +2, it has 4 Se at 2.60 Å, where Zn had 4 Se at 2.47 Å. At a charge of +1, with one unpaired electron and 76% of the atoms' spin on one Sn and four Se, it has 4 Se at 2.72 Å, where Zn had 4 Se at 2.47 Å. At a charge of 0, it has 4 Se at 2.81 to 2.88 Å, where Zn had 4 Se at 2.47 Å, and lies 0.3 Å off the site.", "No run was made at a negative charge, since the search stops where PBEsol shows no level of the defect's own for more electrons, so such a state isn't ruled out. That near the valence-band top, and at so high a charge, (+2/+1) may not lie in the gap at all, given the error of the correction for the cell's size. Not every starting structure settled in the search for a distortion that traps an electron at a charge of +2, so a lower state at a charge of +1 may have been missed.", "Another form of this crystal is 4 meV per atom lower, so this one may be unstable to a distortion that this supercell can't hold."]}, "run_times": {"this_property": ["Our DFT code, r²SCAN single point (8 atoms, 75 k-points): 9 s on 4 vCPUs (AMD EPYC).", "Our DFT code, HSE06 single point with band energies, 2 runs (8 atoms, 75 k-points): 49 s (bands at 2 k-points) and 58 s (bands at 3 k-points) on 16 vCPUs (AMD EPYC).", "Our DFT code, HSE06 single point (8 atoms, 75 k-points): 31 s on 16 vCPUs (AMD EPYC).", "Our DFT code, r²SCAN single point with band energies (8 atoms, 5×5×5 k-mesh, bands at 4 k-points): 9 s on 4 vCPUs (AMD EPYC).", "Our DFT code, r²SCAN DFPT permittivity and Born charges with their ground state, stopped by an error (8 atoms, 75 k-points): 20 s on 16 vCPUs (AMD EPYC).", "Our DFT code, HSE06 DFPT permittivity and Born charges with their ground state (8 atoms, 75 k-points): 19 min on 32 vCPUs (AMD EPYC).", "Our DFT code, r²SCAN DFPT Γ-point phonons with their ground state (8 atoms, 75 k-points): 11 min on 16 vCPUs (AMD EPYC).", "pydefect, finite-size charge corrections, 8 runs: 2 to 3 s each on 4 vCPUs, summing to 18 s.", "Our DFT code, HSE06 single point of the perfect supercell for the step to the valence-band top (48 atoms, 1 k-point): 78 s on 16 vCPUs (Intel Xeon).", "Our DFT code, HSE06 single point with band edges for the step to the valence-band top (8 atoms, 125 k-points): 83 s on 16 vCPUs (Intel Xeon).", "Its runs, timed or not, include those on the perfect crystal, and the semilocal search for the defect's structures."]}}